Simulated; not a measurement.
{"formula": "CoTi3S6", "space_group": "P-31c", "property": "altermagnetism and spin splitting", "method": {"name": "r²SCAN", "program": "dft", "known_error": "Its classing of a given order agreed with a second analysis for all 137 antiferromagnets in our tests, so it is as sure as the calculated order and structure."}, "notes": ["The remaining notes are on the crystal's structure and ground state.", "Without a U, r²SCAN can turn an insulating sulfide or selenide with moments into a metal, as r²SCAN did GaV₄S₈ in our tests, though most such metals had no gap in HSE06 either.", "r²SCAN can give a metal moments that are too large, or that the real one lacks, and can choose the wrong order."], "caution": "The crystal's structure or ground state is in some doubt; see the notes after the results.", "structure": {"cell": {"a": 5.902, "c": 11.38}, "sites": [["Co", "2c", "1/3", "2/3", 0.25], ["Ti", "2b", 0, 0, 0], ["Ti", "4f", "1/3", "2/3", 0.5034], ["S", "12i", 0.0038, 0.3351, 0.1262]], "relaxed_in": "r²SCAN", "starting_structure": "a calculated one from the Open Quantum Materials Database"}, "values": {"is_altermagnet": false, "largest_spin_moment_within_a_sphere_μB": 1.78}, "ground_state": {"method": "r²SCAN", "program": "dft", "energy_above_hull_meV_per_atom": 0, "magnetic_order": "antiferromagnetic", "kind_of_order_is_decided_in_this_method": false}, "notes_on_the_results": {"notes": ["In the calculated order, spins are opposed in 2/3 of the Co–Co pairs at 5.90 Å and in 1/3 at 6.63 Å. The real crystal's pattern can be another.", "It isn't an altermagnet, since a translation takes one spin's atoms to the other's, which makes the two spins' bands the same at every k-point. None of the orders that were searched is one.", "The remaining notes are on the crystal's structure and ground state.", "The magnetic order is undecided, since the lowest states are too close to rank with confidence."]}}